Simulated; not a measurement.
{"formula": "(NH4)2SrFe(CN)6", "space_group": "P2_1/c", "property": "effective masses", "method": {"name": "r²SCAN+rVV10 without spin–orbit coupling or phonons, as the bare bands' conductivity masses, averaged over each edge's carriers at 300 K", "program": "The DFT code and BoltzTraP2 26.3.1"}, "notes": ["A carrier's mass is the harmonic mean over directions.", "The distance to the next band is the least at one k-point, among the states within 0.1 eV of the edge.", "Coordinates of k are in the reciprocal axes of the conventional cell.", "The remaining notes are on the crystal's structure and ground state.", "The gap in r²SCAN+rVV10 is typically 20 to 30% too narrow, by our tests."], "caution": "Some of these results are doubtful; see the notes after them.", "structure": {"cell": {"a": 7.386, "b": 7.401, "c": 13.087, "beta": 124.45}, "sites": [["Sr", "2a", 0, 0, 0], ["Fe", "2d", 0.5, 0, 0.5], ["C", "4e", 0.2775, 0.0268, 0.3326], ["C", "4e", 0.305, 0.6179, 0.0265], ["C", "4e", 0.4167, 0.2207, 0.5322], ["N", "4e", 0.1352, 0.0502, 0.2281], ["N", "4e", 0.1843, 0.6867, 0.0458], ["N", "4e", 0.238, 0.0369, 0.7499], ["N", "4e", 0.3627, 0.1423, 0.0523], ["H", "4e", 0.1174, 0.0003, 0.7627], ["H", "4e", 0.2075, 0.5255, 0.171], ["H", "4e", 0.2333, 0.1748, 0.7408], ["H", "4e", 0.389, -0.0058, 0.8254]], "relaxed_in": "r²SCAN+rVV10", "starting_structure": "a measured one from the Crystallography Open Database"}, "values": {"electron_mass_mₑ": 7.0, "electron_masses_by_direction_mₑ": {"at 2° from c": 3.7, "along b": 9.1, "at 2° from the normal to the bc plane": 22}, "electron_density_of_states_mass_mₑ": 8.3, "effective_density_of_conduction_states_at_300_K_per_cm3": 6e+20, "conduction_bottom_at": "Γ", "distance_to_the_next_conduction_band_eV": 0.0, "hole_mass_mₑ": 12, "hole_masses_by_direction_mₑ": {"along b": 8.1, "at 5° from a": 9.5, "at 5° from the normal to the ab plane": 47}, "hole_density_of_states_mass_mₑ": 13, "effective_density_of_valence_states_at_300_K_per_cm3": 1.2e+21, "valence_top_at": "zone-boundary point k = (0.5, 0.5, −0.5)", "distance_to_the_next_valence_band_eV": 0.0}, "ground_state": {"method": "r²SCAN+rVV10", "program": "dft", "energy_above_hull_meV_per_atom": 107, "magnetic_order": "none"}, "notes_on_the_results": {"notes": ["Two bands meet at the valence top."], "on_the_method": {"known_error": "We have no test on bands as narrow as its electrons' and holes', whose masses depend strongly on the functional, and whose real carriers often hop as small polarons."}}, "run_times": {"this_property": ["r²SCAN+rVV10 single point with band energies, 7 runs (48 atoms, 18 k-points): from 8 s (bands at 1 k-point) to 61 s (bands at 320 k-points) on 16 vCPUs (AMD EPYC), summing to 4.0 min.", "BoltzTraP2, band interpolation and Boltzmann transport (48 atoms, 16 bands, 540 irreducible k-points): 15 s on 4 vCPUs (AMD EPYC).", "Together these used 65 vCPU-minutes."]}}